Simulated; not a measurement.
{"formula": "MnCo3", "space_group": "Fm-3m", "property": "optical response and colour of a metal", "method": {"name": "r²SCAN", "program": "dft", "known_error": "In our tests on 21 metals, its reflectance near 633 nm missed the measured one by 4 percentage points in the median, but by 19 to 28 in copper, TiN and AuAl₂, and in an earlier test by 38 in VN."}, "notes": ["The spectrum is that of independent particles, without local fields or spin–orbit coupling. The free electrons' damping isn't calculated, but taken as 0.1 eV. The transitions between bands are smeared by 0.1 eV, and their lifetimes, which would smooth peaks and dips, are left out.", "A reflectance is a flat surface's at normal incidence, and the colour is that of its mirror reflection in daylight. They and ε are means over polarisations. The film is free-standing and has that mean ε, and the sunlight is AM1.5G. The sphere is far smaller than the wavelength, and a value for a range is a mean over photon energy.", "These are the figures of the magnetic order that is given, and can change much with that order. The plasma energy and colour can be far off if the moments are false.", "The lowest plasmon is taken as the first energy at which ε₁ rises through zero with an ε₂ under 2, or under 5 if that zero is sharp. The strongest peak of energy loss can lie far higher.", "The remaining notes are on the crystal's structure and ground state.", "r²SCAN puts the magnetic metals Cr, Fe and Co too low in energy beside many of their compounds, so one that has been made can seem unstable, most of all where that element is among its competing phases.", "r²SCAN can give a metal moments that are too large, or that the real one lacks, and can choose the wrong order."], "structure": {"cell": {"a": 5.69}, "sites": [["Mn", "4a", 0, 0, 0], ["Co", "4b", 0.5, 0.5, 0.5], ["Co", "8c", 0.25, 0.25, 0.25]], "relaxed_in": "r²SCAN", "starting_structure": "a calculated one from the Alexandria database"}, "values": {"unscreened_plasma_energy_of_free_electrons_eV": 6.16, "lowest_plasmon_eV": 7.41, "interband_onset_eV": null, "reflectance_percent": {"450 nm": 58, "550 nm": 62, "633 nm": 69, "650 nm": 69}, "permittivity_at_633_nm": {"ε1": -13, "ε2": 22}, "interband_ε2": {"0.5 eV": 27, "0.75 eV": 15, "1 eV": 25, "1.25 eV": 36, "1.5 eV": 36, "2 eV": 20, "3 eV": 11, "5 eV": 6.9}, "plasmonic_quality_−ε1/ε2_at_633_nm": 0.61, "colour_CIELAB": {"L*": 83, "a*": 2, "b*": 5, "C*": 5}, "sunlight_absorbed_by_an_opaque_piece_percent": 35, "daylight_through_a_10_nm_film_percent": 23, "absorption_of_a_small_sphere_in_water_um2_per_um3": {"400 to 700 nm": 17, "700 to 1350 nm": 4.1}, "mean_interband_ε2_from_800_to_2500_nm": 28}, "ground_state": {"method": "r²SCAN", "program": "dft", "energy_above_hull_meV_per_atom": 18, "magnetic_order": "ferromagnetic"}, "notes_on_the_results": {"notes": ["With the transitions between bands, the lowest plasmon lies at 7.41 eV, where the mean ε₁ rises through zero and ε₂, with the free electrons' part, is 2.4. With such a loss a zero counts only if its width is under a fifth of its energy, and this one's width is 1.21 eV.", "Up to 8 eV, the mean ε₂ of the transitions between bands has a local peak of 35 at 1.3 eV. It is already over 1 at 0.3 eV, the lowest energy that is looked at, so no onset is given. A clear window, in which it stays under 1 just above the plasmon, is looked for only where the plasmon lies under 5 eV.", "The absorption of a small sphere of it in water has no strong, clear peak between 0.5 and 5 eV, but rises to 76 μm² per μm³ by 5 eV. The sphere's plasmon needs ε₁ near −3.5 and a small ε₂."]}, "run_times": {"this_property": ["r²SCAN single point with independent-particle optics (4 atoms, 17×17×17 k-mesh, 76 bands, k·p interpolation between the k-points, spin-polarised): 2.4 min on 4 vCPUs (Intel Xeon)."]}}